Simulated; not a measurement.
{"formula": "Ba3SrO4", "space_group": "Cmmm", "property": "point defect", "of": {"defect": "interstitial O"}, "method": {"name": "r²SCAN supercell at one k-point, searched from several starting structures in PBEsol, relaxed in VASP, given its energies by single points in our DFT code, corrected for its size, and set against HSE06's band edges", "program": "VASP 6.6.1 for the supercells' structures, with our DFT code for their energies, our DFT code for the band edges and the permittivity, and pydefect 0.10.1 for the correction", "known_error": "This sort of defect wasn't checked systematically, but donors' levels deeper than 0.1 eV were 0.4 eV from measured ones on average, and anion vacancies' 0.6 eV; formation energies were 0.5 eV off for Schottky and Frenkel pairs, nearly all in halides, and a like calculation of neutral oxygen vacancies was 0.8 eV off. All those tests but the oxygen vacancies' had VASP's energies for the supercells, and not our DFT code's. The cells weren't relaxed again in our DFT code, which would usually change the energies only slightly. A capture's relaxation and emission peak are more sensitive to that."}, "notes": ["Charges from 0 to −2 were calculated, in a supercell of 48 atoms whose images lie 10.2 Å apart. There, at one mean-value k-point, away from Γ, VASP relaxed nine defect structures with PBEsol, and then, with r²SCAN, the best at each charge that the defect held. A relaxation stops, often at its first step in the second functional, once it is predicted to gain under 4 meV more in the first or 8 meV in the second, and that gain is counted. One that runs out of steps may have up to 50 meV left. The size correction (after Kumagai and Oba) uses a static permittivity of 49 to 64 by axis.", "The remaining notes are on the crystal's structure and ground state.", "The gap in r²SCAN is typically 20 to 30% too narrow, by our tests."], "values": {"host_band_gap_eV": 3.4, "stable_charges": [0, -2], "further_charges_may_be_stable": true, "transition_levels": [{"charges": "0/-2", "above_valence_band_eV": 1.98, "below_conduction_band_eV": 1.42}], "formation_energy_with_fermi_level_at_valence_band_top_eV": {"0": 0.77, "-1": 3.24, "-2": 4.72}, "formation_energy_with_fermi_level_in_mid_gap_eV": 0.77, "growth_for_these_energies": {"favours_the_defect": "most", "chemical_potentials_from_elements_at_0_K_eV": {"O": -1.1}, "in_equilibrium_with": ["the phases into which the crystal would decompose, in its place", "O₂ gas at 1000 K and 1 bar"]}, "opposite_growth": {"chemical_potentials_from_elements_at_0_K_eV": {"O": -5.46}, "in_equilibrium_with": ["the phases into which the crystal would decompose, in its place", "solid BaO from the Materials Project", "solid Ba₂O from our own calculations"], "adds_to_formation_energy_eV": 4.36}, "capture_of_a_carrier": {"charge_before": -1, "captures": "electron", "zero_phonon_line_eV": 1.92, "relaxation_energy_eV": null, "mean_phonon_energy_meV": null, "huang_rhys_factor": null, "classical_barrier_to_nonradiative_capture_eV": null, "emission_peak_if_radiative_eV": null, "emission_width_at_300_K_eV": null}}, "structure": {"cell": {"a": 7.719, "b": 10.903, "c": 3.853}, "sites": [["Ba", "2a", 0, 0, 0], ["Ba", "4f", 0.25, 0.25, 0.5], ["Sr", "2b", 0.5, 0, 0], ["O", "4h", 0.2595, 0, 0.5], ["O", "4i", 0, 0.2559, 0]], "relaxed_in": "r²SCAN", "starting_structure": "a calculated one from the Alexandria database"}, "ground_state": {"method": "r²SCAN", "program": "our DFT code", "energy_above_hull_meV_per_atom": 24, "magnetic_order": "none"}, "notes_on_the_results": {"notes": ["Aligned by the mean electrostatic potential, HSE06's valence-band top lies 0.73 eV below r²SCAN's, and its conduction-band bottom 0.31 eV above r²SCAN's, whose gap is 2.36 eV with the supercell's settings. Unless it is said below, a deep level stays put while those edges move, so its depth changes by that edge's shift.", "The formation energies and levels are from single points in our DFT code with r²SCAN, at the same k-point, on the structures that VASP relaxed: the perfect cell's and the defect's at charges of 0, −1 and −2. The elements' energies are our DFT code's too, as the chemical potentials are. The structures, the spins, the orbitals that decide which states count and the relaxation that follows a capture are VASP's. So are r²SCAN's own gap and band edges above.", "The level (0/−2) takes more than one electron at once (negative U), and there the charge −1 lies 0.50 eV higher.", "At a charge of −2, it has 4 Ba at 2.33 to 2.45 Å and 2 O at 2.82 Å. At a charge of 0, it has 1 O at 1.45 Å, and one O atom has moved 0.7 Å away from it.", "These energies put the crystal 24 meV per atom above its competing phases of other formulas, which is within the functional's error, so it is taken as level with them, which narrows the chemical potentials' range or fixes them. From its element at 0 K, whatever else that would form, it costs 1.10 eV less.", "At a charge of −1 the defect can capture an electron from the conduction-band bottom, which frees 1.92 eV. The energy that the atoms then give to phonons is too sensitive to the small forces that were left on the initial structure, so it isn't given, and nor is what follows from it. Any error in HSE06's gap passes into these energies. This capture is at the level (−1/−2), 1.48 eV above the valence-band top and 1.92 eV below the conduction-band bottom. That isn't among the levels above, since the state at a charge of −1 misses being stable by 0.50 eV where it comes nearest. In that state, with one unpaired electron and 86% of the atoms' spin on two O, it has 2 O at 2.32 to 2.76 Å and 4 Ba at 2.37 to 2.74 Å.", "No run was made at a positive charge, since the search stops where PBEsol shows no level of the defect's own for more holes, so such a state isn't ruled out.", "O₂ is taken as no richer than at 1000 K and 1 bar, and all else is at 0 K. With the Fermi level less than 1.03 eV below the conduction-band bottom its energy is below zero, so it would form until it had pushed the Fermi level back.", "Each charge's spin was chosen at a k-point that splits degenerate levels, and in PBEsol unless another came close there, so a higher one may be the true one. Only its likeliest places were calculated, so a lower one may have been missed. Only the nearest neighbours are listed, so longer bonds may be left out. HSE06 often makes so wide a gap too narrow, by a few tenths of an eV or, in the widest, by over 2 eV, so levels may lie further from one edge or both than is given, and one just inside the true gap may be missed. The edges' error also passes into the formation energies of charged states, and of those with a shallow or localised carrier."]}, "run_times": {"this_property": ["Our DFT code, r²SCAN single point (8 atoms, 54 k-points): 5 s on 4 vCPUs (AMD EPYC).", "Our DFT code, HSE06 single point with band energies (8 atoms, 54 k-points, bands at 1 k-point): 27 s on 16 vCPUs (AMD EPYC).", "Our DFT code, r²SCAN single point with band energies (8 atoms, 128 k-points, bands at 4 k-points): 7 s on 4 vCPUs (AMD EPYC).", "Our DFT code, r²SCAN DFPT Γ-point phonons, permittivity and Born charges with their ground state (8 atoms, 96 k-points, further k-points of its own for the field's response): 20 s on 16 vCPUs (AMD EPYC).", "pydefect, finite-size charge corrections, 8 runs: 2 s each on 4 vCPUs (AMD EPYC), summing to 16 s.", "Our DFT code, r²SCAN single point, 4 runs (1 k-point): from 28 s (48 atoms) to 71 s (49 atoms, spin-polarised, charged cell) on 4 vCPUs (Intel Xeon), summing to 3.0 min.", "Its runs, timed or not, include those on the perfect crystal, and any on an element, but not those behind its hull of competing phases."]}}